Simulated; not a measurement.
{"material": "monolayer MoS₂ on Cu(110)", "family": "contacts to monolayer semiconductors", "design": {"channel": "MoS2", "contact": "Cu", "face": "(110)"}, "system": "monolayer MoS₂ on Cu(110)", "channel": "MoS₂", "contact": "Cu", "contact_structure": "fcc", "contact_face": "(110)", "method": "One unstrained sheet on a slab of the contact, relaxed in r²SCAN+rVV10 by our DFT code, with 0.1 eV of Gaussian smearing, from a structure that the learned potential PET-MAD had chosen and relaxed. The Fermi level and the electrostatic potential are from r²SCAN+rVV10 single points in our DFT code. The work of separation is from r²SCAN+rVV10 single points on the whole and its two parts, in our DFT code. The free sheet's HSE06 band edges, from our DFT code, with corrections for spin–orbit coupling and the k-mesh from r²SCAN+rVV10 in VASP 6.6.1 (our patched build), are placed by the electrostatic potential at the sheet's innermost atoms. The values are the cells' weighted mean. The sheet can shift the work function even of this contact's underside, so that is taken from a single point on each bare slab, with the contact's atoms left in place, in r²SCAN+rVV10 in our DFT code. The change in the vacuum level is counted from that bare underside too, so it includes any change that the sheet makes by moving the contact's top atoms.", "check_against_measurements": {"summary": "Against published spectra of 18 monolayers on clean conductors (such as those of Bruix et al.), hole barriers were 0.20 eV off (root mean square, and 0.64 at worst), and the change from one channel to another 0.13 eV off, while three monolayer transistors' electron barriers (Xing et al. and Liu et al.) were 0.16 to 0.63 eV under the calculated ones. The change from one contact to another is much less sure: in those spectra it was 0.23 eV off, no better than predicting no change (0.20), and in devices, mostly of thicker flakes that were calculated as one sheet, it was 0.34 eV off against 0.42, a gain that rests on one laboratory's series, with only 5 of 14 large calculated changes measured at half their size or more. One more measured contact gave no result, as its relaxation didn't settle. A later comparison, with one spectrum each of MoSSe, WSSe, PtTe₂, phosphorene, arsenene and PbI₂ (such as that of Sakano et al.), was worse: their hole barriers were 0.38 eV off (0.73 for phosphorene), and a change of channel 0.41 eV, against 0.73 for predicting none. Beyond those, only the dichalcogenides of Mo and W, PtSe₂, InSe and GaSe were compared. The other properties, the metallic compounds and most of the other contacts weren't.", "properties": {"electron barrier": {"bar": "missed, with an error of 0.23 eV in a change of contact in spectra, against 0.20 for predicting no change, though it met the bar in devices and, over all the spectra, for a change of channel", "least_change_taken_as_resolved": "0.45 eV"}, "hole barrier": {"bar": "missed, with an error of 0.23 eV in a change of contact in spectra, against 0.20 for predicting no change, though it met the bar in devices and, over all the spectra, for a change of channel", "least_change_taken_as_resolved": "0.45 eV"}}, "failed": {"a barrier's change between two contacts, against spectra": "an error in a change of 0.23 eV, against a bar of 0.40 and 0.20 for predicting no change, though it beat that against devices"}}, "limits": "This is an ideal, clean and static contact to an undoped sheet, unlike a metal that is evaporated straight onto one. The free sheet's edges are moved rigidly, which leaves out the contact's screening of the gap and the mixing of their states. Barriers read from transistors can be far lower. Only pure Fe, Co and Ni have spin, and no charge density wave is looked for, though a contact's free top layer can relax into one. A thin slab's work function and the change in its vacuum level swing with its thickness, and the sheet can settle differently on each slab. Here the two slabs' changes are 0.25 eV apart (5.7% of the work function).", "caution": "Some of these results are doubtful; see the notes after them.", "definitions": "The electron barrier is the sheet's conduction edge less the Fermi level, and the hole barrier the Fermi level less its valence edge. The spacing is between the two facing planes of atoms. The work of separation parts the two without letting either relax.", "free_sheet": {"structure": "2H", "lattice_A": [3.172, 3.172], "ionisation_energy_eV": 6.305, "electron_affinity_eV": 4.228}, "values": {"electron_barrier_eV": 0.491, "hole_barrier_eV": 1.587, "work_function_of_slab_underside_eV": 4.471, "vacuum_level_change_on_adding_sheet_eV": 0.251, "rigid_work_of_separation_J_per_m2": 1.107, "spacing_between_outer_planes_A": 2.154}, "cells": [{"contact_thickness": "7 planes", "contact_strains": [0.0131, -0.0406], "area_A2": 69.72, "weight": 0.5, "values": {"electron_barrier_eV": 0.517, "hole_barrier_eV": 1.561, "work_function_of_slab_underside_eV": 4.374, "vacuum_level_change_on_adding_sheet_eV": 0.378, "rigid_work_of_separation_J_per_m2": 1.139, "spacing_between_outer_planes_A": 2.163}, "largest_force_eV_per_A": 0.021, "structure_from_learned_potential": {"cell_A": [[-1.586, 8.242, 0.0], [-7.931, -2.747, 0.0], [0.0, 0.0, 26.901]], "symbols": ["Mo", "S", "S", "Mo", "S", "S", "Mo", "S", "S", "Mo", "S", "S", "Mo", "S", "S", "Mo", "S", "S", "Mo", "S", "S", "Mo", "S", "S", "Cu", "Cu", "Cu", "Cu", "Cu", "Cu", "Cu", "Cu", "Cu", "Cu", "Cu", "Cu", "Cu", "Cu", "Cu", "Cu", "Cu", "Cu", "Cu", "Cu", "Cu", "Cu", "Cu", "Cu", "Cu", "Cu", "Cu", "Cu", "Cu", "Cu", "Cu", "Cu", "Cu", "Cu", "Cu", "Cu", "Cu", "Cu", "Cu", "Cu", "Cu", "Cu", "Cu", "Cu", "Cu", "Cu", "Cu", "Cu", "Cu", "Cu", "Cu", "Cu", "Cu", "Cu", "Cu", "Cu"], "positions_A": [[-7.5, 6.498, 18.302], [-7.495, 8.321, 19.88], [-7.533, 8.327, 16.744], [-9.089, 9.243, 18.339], [-9.064, 11.087, 19.884], [-9.042, 11.06, 16.747], [-4.329, 6.507, 18.294], [-4.334, 8.328, 19.862], [-4.351, 8.362, 16.721], [-5.921, 9.256, 18.313], [-5.907, 11.08, 19.888], [-5.877, 11.087, 16.745], [-7.472, 11.996, 18.317], [-7.49, 13.835, 19.857], [-7.505, 13.836, 16.69], [-1.135, 6.495, 18.319], [-1.155, 8.335, 19.865], [-1.172, 8.329, 16.756], [-2.754, 9.264, 18.316], [-2.742, 11.077, 19.901], [-2.729, 11.081, 16.745], [-4.314, 11.994, 18.334], [-4.327, 13.844, 19.869], [-4.298, 13.828, 16.749], [-3.959, -1.388, 14.581], [-7.331, -0.3, 14.63], [0.027, -0.001, 14.555], [-3.32, 0.963, 14.582], [-6.801, 2.139, 14.589], [-2.765, 3.373, 14.628], [-6.169, 4.514, 14.576], [-2.208, 5.81, 14.56], [-4.162, 5.126, 13.309], [-5.954, -2.032, 13.303], [-8.141, 3.79, 13.301], [-1.968, -0.704, 13.304], [-5.361, 0.364, 13.338], [-1.366, 1.714, 13.321], [-4.757, 2.738, 13.345], [-0.807, 4.117, 13.32], [-2.776, 3.434, 12.063], [-6.146, 4.464, 12.063], [-6.741, 2.06, 12.063], [-2.181, 5.838, 12.063], [-5.552, 6.868, 12.063], [-1.586, 8.242, 12.063], [-3.371, 1.03, 12.063], [-7.336, -0.343, 12.063], [-1.388, 1.717, 10.757], [-4.758, 2.747, 10.757], [-5.353, 0.343, 10.757], [-0.793, 4.121, 10.757], [-4.164, 5.151, 10.757], [-8.129, 3.778, 10.757], [-3.569, 7.555, 10.757], [-7.534, 6.181, 10.757], [0.0, 0.0, 9.501], [-3.371, 1.03, 9.501], [-3.965, -1.374, 9.501], [-7.336, -0.343, 9.501], [-2.776, 3.434, 9.501], [-6.741, 2.06, 9.501], [-2.181, 5.838, 9.501], [-6.146, 4.464, 9.501], [-8.129, 3.778, 8.174], [-1.983, -0.687, 8.174], [-4.164, 5.151, 8.174], [-5.948, -2.06, 8.174], [-1.388, 1.717, 8.174], [-5.353, 0.343, 8.174], [-0.793, 4.121, 8.174], [-4.758, 2.747, 8.174], [-6.741, 2.06, 7.0], [-2.181, 5.838, 7.0], [-2.776, 3.434, 7.0], [-6.146, 4.464, 7.0], [0.0, 0.0, 7.0], [-3.965, -1.374, 7.0], [-7.336, -0.343, 7.0], [-3.371, 1.03, 7.0]]}, "structure_after_dft": {"cell_A": [[-1.586, 8.242, 0.0], [-7.931, -2.747, 0.0], [0.0, 0.0, 26.901]], "symbols": ["Mo", "S", "S", "Mo", "S", "S", "Mo", "S", "S", "Mo", "S", "S", "Mo", "S", "S", "Mo", "S", "S", "Mo", "S", "S", "Mo", "S", "S", "Cu", "Cu", "Cu", "Cu", "Cu", "Cu", "Cu", "Cu", "Cu", "Cu", "Cu", "Cu", "Cu", "Cu", "Cu", "Cu", "Cu", "Cu", "Cu", "Cu", "Cu", "Cu", "Cu", "Cu", "Cu", "Cu", "Cu", "Cu", "Cu", "Cu", "Cu", "Cu", "Cu", "Cu", "Cu", "Cu", "Cu", "Cu", "Cu", "Cu", "Cu", "Cu", "Cu", "Cu", "Cu", "Cu", "Cu", "Cu", "Cu", "Cu", "Cu", "Cu", "Cu", "Cu", "Cu", "Cu"], "positions_A": [[-7.509, 6.515, 18.309], [-7.5, 8.329, 19.886], [-7.555, 8.333, 16.736], [-9.094, 9.248, 18.352], [-9.067, 11.096, 19.889], [-9.051, 11.054, 16.753], [-4.328, 6.524, 18.29], [-4.349, 8.338, 19.862], [-4.357, 8.388, 16.723], [-5.937, 9.267, 18.318], [-5.915, 11.089, 19.887], [-5.89, 11.098, 16.745], [-7.48, 12.0, 18.32], [-7.491, 13.845, 19.848], [-7.511, 13.85, 16.685], [-1.136, 6.505, 18.329], [-1.157, 8.344, 19.873], [-1.18, 8.338, 16.759], [-2.759, 9.273, 18.331], [-2.754, 11.087, 19.906], [-2.74, 11.088, 16.759], [-4.323, 12.006, 18.338], [-4.336, 13.857, 19.869], [-4.295, 13.846, 16.752], [-3.961, -1.402, 14.554], [-7.308, -0.295, 14.595], [0.033, 0.008, 14.566], [-3.297, 0.942, 14.581], [-6.815, 2.152, 14.583], [-2.77, 3.355, 14.6], [-6.178, 4.521, 14.562], [-2.212, 5.805, 14.566], [-4.161, 5.118, 13.308], [-5.957, -2.03, 13.291], [-8.151, 3.796, 13.305], [-1.96, -0.715, 13.308], [-5.346, 0.364, 13.344], [-1.361, 1.71, 13.319], [-4.765, 2.735, 13.359], [-0.809, 4.118, 13.32], [-2.776, 3.434, 12.056], [-6.146, 4.464, 12.056], [-6.741, 2.06, 12.056], [-2.181, 5.838, 12.056], [-5.552, 6.868, 12.056], [-1.586, 8.242, 12.056], [-3.371, 1.03, 12.056], [-7.336, -0.343, 12.056], [-1.388, 1.717, 10.756], [-4.758, 2.747, 10.756], [-5.353, 0.343, 10.756], [-0.793, 4.121, 10.756], [-4.164, 5.151, 10.756], [-8.129, 3.778, 10.756], [-3.569, 7.555, 10.756], [-7.534, 6.181, 10.756], [0.0, 0.0, 9.501], [-3.371, 1.03, 9.501], [-3.965, -1.374, 9.501], [-7.336, -0.343, 9.501], [-2.776, 3.434, 9.501], [-6.741, 2.06, 9.501], [-2.181, 5.838, 9.501], [-6.146, 4.464, 9.501], [-8.129, 3.778, 8.175], [-1.983, -0.687, 8.175], [-4.164, 5.151, 8.175], [-5.948, -2.06, 8.175], [-1.388, 1.717, 8.175], [-5.353, 0.343, 8.175], [-0.793, 4.121, 8.175], [-4.758, 2.747, 8.175], [-6.741, 2.06, 7.0], [-2.181, 5.838, 7.0], [-2.776, 3.434, 7.0], [-6.146, 4.464, 7.0], [0.0, 0.0, 7.0], [-3.965, -1.374, 7.0], [-7.336, -0.343, 7.0], [-3.371, 1.03, 7.0]]}}, {"contact_thickness": "8 planes", "contact_strains": [0.0131, -0.0406], "area_A2": 69.72, "weight": 0.5, "values": {"electron_barrier_eV": 0.465, "hole_barrier_eV": 1.613, "work_function_of_slab_underside_eV": 4.569, "vacuum_level_change_on_adding_sheet_eV": 0.124, "rigid_work_of_separation_J_per_m2": 1.076, "spacing_between_outer_planes_A": 2.144}, "largest_force_eV_per_A": 0.022, "structure_from_learned_potential": {"cell_A": [[-1.586, 8.242, 0.0], [-7.931, -2.747, 0.0], [0.0, 0.0, 28.19]], "symbols": ["Mo", "S", "S", "Mo", "S", "S", "Mo", "S", "S", "Mo", "S", "S", "Mo", "S", "S", "Mo", "S", "S", "Mo", "S", "S", "Mo", "S", "S", "Cu", "Cu", "Cu", "Cu", "Cu", "Cu", "Cu", "Cu", "Cu", "Cu", "Cu", "Cu", "Cu", "Cu", "Cu", "Cu", "Cu", "Cu", "Cu", "Cu", "Cu", "Cu", "Cu", "Cu", "Cu", "Cu", "Cu", "Cu", "Cu", "Cu", "Cu", "Cu", "Cu", "Cu", "Cu", "Cu", "Cu", "Cu", "Cu", "Cu", "Cu", "Cu", "Cu", "Cu", "Cu", "Cu", "Cu", "Cu", "Cu", "Cu", "Cu", "Cu", "Cu", "Cu", "Cu", "Cu", "Cu", "Cu", "Cu", "Cu", "Cu", "Cu", "Cu", "Cu"], "positions_A": [[-10.302, 4.413, 19.628], [-10.277, 6.257, 21.175], [-10.254, 6.23, 18.038], [-11.864, 7.159, 19.609], [-11.884, 8.999, 21.154], [-11.9, 8.993, 18.047], [-7.133, 4.426, 19.602], [-7.119, 6.249, 21.179], [-7.091, 6.257, 18.036], [-8.684, 7.165, 19.608], [-8.702, 9.005, 21.148], [-8.716, 9.004, 17.982], [-10.298, 9.909, 19.593], [-10.294, 11.733, 21.169], [-10.332, 11.738, 18.034], [-3.966, 4.434, 19.604], [-3.954, 6.246, 21.19], [-3.943, 6.252, 18.035], [-5.527, 7.163, 19.624], [-5.54, 9.014, 21.158], [-5.51, 8.998, 18.038], [-7.127, 9.919, 19.583], [-7.132, 11.74, 21.152], [-7.15, 11.773, 18.008], [-3.954, -1.435, 15.916], [-7.357, -0.294, 15.862], [-0.057, 0.076, 15.878], [-3.398, 1.0, 15.85], [-6.737, 2.048, 15.874], [-2.749, 3.429, 15.843], [-6.101, 4.4, 15.87], [-2.172, 5.876, 15.917], [-4.142, 5.147, 14.609], [-5.947, -2.069, 14.63], [-8.137, 3.797, 14.623], [-1.995, -0.692, 14.607], [-5.353, 0.319, 14.596], [-1.4, 1.727, 14.589], [-4.746, 2.73, 14.592], [-0.799, 4.148, 14.589], [-2.776, 3.434, 13.349], [-6.146, 4.464, 13.349], [-6.741, 2.06, 13.349], [-2.181, 5.838, 13.349], [-5.552, 6.868, 13.349], [-1.586, 8.242, 13.349], [-3.371, 1.03, 13.349], [-7.336, -0.343, 13.349], [-1.388, 1.717, 12.046], [-4.758, 2.747, 12.046], [-5.353, 0.343, 12.046], [-0.793, 4.121, 12.046], [-4.164, 5.151, 12.046], [-8.129, 3.778, 12.046], [-3.569, 7.555, 12.046], [-7.534, 6.181, 12.046], [0.0, 0.0, 10.775], [-3.371, 1.03, 10.775], [-3.965, -1.374, 10.775], [-7.336, -0.343, 10.775], [-2.776, 3.434, 10.775], [-6.741, 2.06, 10.775], [-2.181, 5.838, 10.775], [-6.146, 4.464, 10.775], [-8.129, 3.778, 9.497], [-1.983, -0.687, 9.497], [-4.164, 5.151, 9.497], [-5.948, -2.06, 9.497], [-1.388, 1.717, 9.497], [-5.353, 0.343, 9.497], [-0.793, 4.121, 9.497], [-4.758, 2.747, 9.497], [-6.741, 2.06, 8.181], [-2.181, 5.838, 8.181], [-2.776, 3.434, 8.181], [-6.146, 4.464, 8.181], [0.0, 0.0, 8.181], [-3.965, -1.374, 8.181], [-7.336, -0.343, 8.181], [-3.371, 1.03, 8.181], [-5.353, 0.343, 7.0], [-0.793, 4.121, 7.0], [-1.388, 1.717, 7.0], [-4.758, 2.747, 7.0], [-8.129, 3.778, 7.0], [-4.164, 5.151, 7.0], [-5.948, -2.06, 7.0], [-1.983, -0.687, 7.0]]}, "structure_after_dft": {"cell_A": [[-1.586, 8.242, 0.0], [-7.931, -2.747, 0.0], [0.0, 0.0, 28.19]], "symbols": ["Mo", "S", "S", "Mo", "S", "S", "Mo", "S", "S", "Mo", "S", "S", "Mo", "S", "S", "Mo", "S", "S", "Mo", "S", "S", "Mo", "S", "S", "Cu", "Cu", "Cu", "Cu", "Cu", "Cu", "Cu", "Cu", "Cu", "Cu", "Cu", "Cu", "Cu", "Cu", "Cu", "Cu", "Cu", "Cu", "Cu", "Cu", "Cu", "Cu", "Cu", "Cu", "Cu", "Cu", "Cu", "Cu", "Cu", "Cu", "Cu", "Cu", "Cu", "Cu", "Cu", "Cu", "Cu", "Cu", "Cu", "Cu", "Cu", "Cu", "Cu", "Cu", "Cu", "Cu", "Cu", "Cu", "Cu", "Cu", "Cu", "Cu", "Cu", "Cu", "Cu", "Cu", "Cu", "Cu", "Cu", "Cu", "Cu", "Cu", "Cu", "Cu"], "positions_A": [[-10.311, 4.422, 19.601], [-10.286, 6.266, 21.145], [-10.266, 6.227, 18.008], [-11.871, 7.173, 19.588], [-11.896, 9.016, 21.127], [-11.913, 9.002, 18.018], [-7.156, 4.44, 19.566], [-7.132, 6.261, 21.14], [-7.112, 6.271, 17.997], [-8.7, 7.171, 19.577], [-8.711, 9.018, 21.103], [-8.727, 9.019, 17.941], [-10.314, 9.932, 19.565], [-10.305, 11.748, 21.138], [-10.361, 11.743, 17.985], [-3.98, 4.448, 19.58], [-3.972, 6.262, 21.155], [-3.963, 6.262, 18.004], [-5.543, 7.181, 19.589], [-5.557, 9.031, 21.123], [-5.51, 9.023, 18.008], [-7.135, 9.941, 19.544], [-7.154, 11.757, 21.114], [-7.162, 11.802, 17.97], [-3.947, -1.462, 15.882], [-7.362, -0.284, 15.831], [-0.071, 0.092, 15.855], [-3.406, 0.988, 15.834], [-6.739, 2.034, 15.828], [-2.743, 3.443, 15.831], [-6.076, 4.375, 15.848], [-2.153, 5.89, 15.872], [-4.135, 5.142, 14.608], [-5.95, -2.074, 14.657], [-8.126, 3.803, 14.634], [-1.997, -0.69, 14.608], [-5.35, 0.306, 14.596], [-1.409, 1.735, 14.597], [-4.736, 2.718, 14.599], [-0.802, 4.152, 14.578], [-2.776, 3.434, 13.338], [-6.146, 4.464, 13.338], [-6.741, 2.06, 13.338], [-2.181, 5.838, 13.338], [-5.552, 6.868, 13.338], [-1.586, 8.242, 13.338], [-3.371, 1.03, 13.338], [-7.336, -0.343, 13.338], [-1.388, 1.717, 12.055], [-4.758, 2.747, 12.055], [-5.353, 0.343, 12.055], [-0.793, 4.121, 12.055], [-4.164, 5.151, 12.055], [-8.129, 3.778, 12.055], [-3.569, 7.555, 12.055], [-7.534, 6.181, 12.055], [0.0, 0.0, 10.79], [-3.371, 1.03, 10.79], [-3.965, -1.374, 10.79], [-7.336, -0.343, 10.79], [-2.776, 3.434, 10.79], [-6.741, 2.06, 10.79], [-2.181, 5.838, 10.79], [-6.146, 4.464, 10.79], [-8.129, 3.778, 9.521], [-1.983, -0.687, 9.521], [-4.164, 5.151, 9.521], [-5.948, -2.06, 9.521], [-1.388, 1.717, 9.521], [-5.353, 0.343, 9.521], [-0.793, 4.121, 9.521], [-4.758, 2.747, 9.521], [-6.741, 2.06, 8.21], [-2.181, 5.838, 8.21], [-2.776, 3.434, 8.21], [-6.146, 4.464, 8.21], [0.0, 0.0, 8.21], [-3.965, -1.374, 8.21], [-7.336, -0.343, 8.21], [-3.371, 1.03, 8.21], [-5.353, 0.343, 7.039], [-0.793, 4.121, 7.039], [-1.388, 1.717, 7.039], [-4.758, 2.747, 7.039], [-8.129, 3.778, 7.039], [-4.164, 5.151, 7.039], [-5.948, -2.06, 7.039], [-1.983, -0.687, 7.039]]}}], "notes_on_the_results": {"notes": ["the sheet is chemically bound, by over 1 J/m², so mixed states may lie in its gap, and the barriers only say where the free sheet's edges would lie"]}, "run_times": ["starting structure from the learned potential PET-MAD, 2 runs (80 to 88 atoms): 42 to 57 s each on 16 vCPUs (AMD EPYC).", "r²SCAN+rVV10 relaxation in our DFT code, 2 runs (80 to 88 atoms): 438 to 892 s each on 16 vCPUs (AMD EPYC, Intel Xeon).", "r²SCAN+rVV10 single point in our DFT code, 2 runs (80 to 88 atoms): 167 to 234 s each on 60 vCPUs (AMD EPYC).", "r²SCAN+rVV10 single points on the whole and its two parts in our DFT code, 2 runs (80 to 88 atoms): 529 to 837 s each on 16 vCPUs (Intel Xeon).", "single point in r²SCAN+rVV10, in our DFT code, 2 runs (56 to 64 atoms): 87 to 243 s each on 16 vCPUs (AMD EPYC, Intel Xeon)."]}